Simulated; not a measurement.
{"material": "amorphous SiO₂/largely crystalline HfO₂ with an oxide layer of 75% La and 25% Ac", "family": "dipole layers between amorphous silica and largely crystalline hafnia", "design": {"dopant": "Ac", "codopant": "La", "share": 75}, "added_cations_1e14_per_cm2": {"Ac": 1.81, "La": 5.44}, "method": "Learned potentials made this structure. NEP89 quenched the two films, and PET-MAD relaxed them, and then, with every mass set to 25 u, melted the middle of the stack at 5000 K, held it at 3200 K for 4.5 ps, cooled it to 1400 K in 9 ps and then to 100 K, and relaxed it. r²SCAN at 500 eV (PAW, Γ point, dipole correction) then relaxed it for up to 12 steps, towards 0.12 eV/Å. Atoms tagged 0 stayed where the potentials put them, and those tagged 2 moved as one body. The undoped stacks' and crystalline oxides' values were calculated beforehand in the DFT code, with the same PAW files. A threshold shift is the vacuum step of a blank, which is the same stack with a layer of HfO₂, less this stack's.", "check_against_measurements": "This method missed its check: for six elements, differences between mean shifts were 0.32 V off, where 0.25 was allowed and predicting no change gives 0.44. That supports a large change's direction, and not its size. The other quantities are unchecked. No measured shift was compared for Ac.", "limits": "There is no silicon channel, gate metal or fixed charge, and the layer was put at the interface by hand. The potentials have no explicit long-range electrostatics. PET-MAD's energies favour large dipoles more than r²SCAN's do, so it probably exaggerates differences between layers. The slab's free faces can set its gap. The melt's height is fixed by an assumed volume for each oxide, which the added thickness mostly repeats.", "note": "This is one small glass. Its step scatters from glass to glass by 0.6 to 1.2 V, depending on the layer, so only the mean of many is a prediction. A state's shares are as the DFT code divides it among the atoms, and another division would give other shares.", "zero_of_the_shifts": "The blank only adds HfO₂ to HfO₂, which should shift nothing, yet its vacuum step lies 0.26 ± 0.05 V from that of the stack with no layer, for an unknown cause. So the zero of these shifts is unsure by about that much, and those from the blank were mostly more negative than the measured ones.", "threshold_shift_of_all_cells_V": {"mean": -0.598, "standard_error": 0.068, "cells": 128, "mean_from_the_stack_with_no_layer": -0.333}, "r2SCAN": {"vacuum_step_hafnia_less_silica_eV": -0.784, "slab_gap_eV": 4.159, "highest_filled_state_shares": {"Si": 0.0, "O": 0.94, "Hf": 0.04, "La": 0.01, "Ac": 0.01}, "lowest_empty_state_shares": {"Si": 0.0, "O": 0.4, "Hf": 0.6, "La": 0.0, "Ac": 0.0}, "threshold_shift_V": -1.048, "largest_force_left_eV_per_angstrom": 0.11, "dopants": {"Ac": {"effective_coordination_number": 6.81, "oxygen_bond_angstrom": 2.597, "share_of_its_oxygens_on_Si": 0.38, "share_of_its_oxygens_on_Hf": 0.69}, "La": {"effective_coordination_number": 5.63, "oxygen_bond_angstrom": 2.446, "share_of_its_oxygens_on_Si": 0.68, "share_of_its_oxygens_on_Hf": 0.45}}, "Si_O_Si_bridges": 39, "oxygens_on_one_Si": 18, "O_O_bonds": 0}, "structure_from_the_learned_potentials": {"cell_angstrom": [10.5, 10.5, 30.0], "elements": "Si O O O O Si O Si O O O O O O O O Si O O O O Si Si O Si Si Si Si O O O O O O O O O Si O O O Si Si O O O Si O Si Si Si Si O O Si O O O O O O O Si Si O O Si Si O Si O O Hf O O O Hf O O Hf O Hf Hf Hf O O O Hf Hf Hf O O O O O O O O O O O Hf O Hf Hf O O O Hf Hf O Hf O Hf O O O O O Hf Hf O O O O O Hf O O O O Hf Hf O Hf O O O O O O O Hf Hf La O O O O Ac La La O O O La La O O La O O Ac O", "tags": "11111001100110100000000001110111011111111100100110011011011010110000000121211111112121121212121212212222112111111121222221222111221221112222122211111111111111111111", "positions_angstrom": [[2.306, 7.244, 14.282], [8.149, 5.069, 11.764], [7.07, 7.804, 14.082], [2.558, 8.127, 10.974], [4.017, 10.378, 10.679], [8.188, 0.898, 7.076], [1.486, 5.811, 5.427], [2.607, 9.743, 11.235], [1.816, 6.431, 12.828], [5.612, 6.841, 7.423], [10.018, 4.666, 8.686], [2.324, 6.102, 15.492], [9.015, 9.564, 13.604], [2.063, 1.444, 8.047], [8.677, 8.826, 10.678], [3.98, 1.221, 6.098], [5.26, 0.381, 6.669], [0.76, 6.857, 7.742], [5.217, 0.581, 8.269], [10.128, 4.132, 6.18], [8.543, 2.496, 7.402], [6.962, 6.324, 8.222], [1.515, 7.2, 6.336], [6.756, 0.891, 6.264], [4.861, 9.972, 9.378], [2.415, 6.551, 11.246], [9.349, 2.162, 10.71], [7.888, 1.347, 15.397], [9.312, 0.175, 6.102], [3.839, 5.78, 11.231], [10.179, 3.1, 11.711], [5.632, 5.803, 13.141], [3.102, 7.544, 6.55], [8.837, 0.832, 11.503], [5.747, 3.892, 11.362], [2.551, 10.067, 12.794], [6.261, 9.347, 9.931], [1.982, 4.635, 16.165], [1.486, 10.449, 10.316], [10.28, 1.659, 9.46], [6.736, 5.499, 9.637], [4.727, 4.822, 12.239], [1.259, 4.335, 6.14], [4.125, 8.691, 8.684], [1.453, 5.821, 10.115], [7.865, 5.227, 7.356], [2.407, 1.551, 6.416], [1.302, 8.367, 14.797], [8.702, 8.05, 14.306], [0.943, 5.465, 8.563], [9.067, 4.085, 7.435], [7.807, 9.172, 9.394], [5.898, 8.121, 16.431], [0.387, 9.993, 7.966], [8.048, 0.182, 12.762], [0.492, 4.301, 15.61], [1.448, 0.438, 5.721], [8.0, 2.984, 10.157], [4.408, 1.807, 14.441], [7.754, 7.709, 8.655], [3.672, 3.978, 13.114], [8.077, 10.421, 8.421], [7.203, 4.284, 10.721], [3.219, 2.845, 14.217], [0.643, 8.482, 5.783], [5.111, 9.277, 6.344], [0.287, 9.986, 6.343], [4.492, 8.036, 7.228], [2.027, 2.975, 5.683], [0.948, 0.635, 8.967], [1.867, 4.512, 7.643], [9.309, 6.942, 13.28], [8.339, 9.889, 23.035], [9.541, 1.246, 19.201], [4.458, 9.882, 24.521], [5.761, 2.471, 20.363], [0.393, 1.14, 20.54], [6.462, 8.782, 18.885], [3.878, 8.226, 19.083], [2.136, 8.22, 20.083], [4.381, 0.862, 18.372], [5.234, 8.481, 20.472], [0.505, 1.127, 24.132], [5.571, 6.782, 15.006], [7.224, 1.14, 22.752], [6.634, 9.991, 12.548], [8.992, 7.982, 18.532], [5.756, 1.135, 24.145], [5.522, 4.568, 20.548], [3.096, 6.373, 23.041], [3.334, 9.773, 20.993], [1.65, 9.875, 24.559], [8.601, 6.396, 20.897], [4.459, 6.376, 24.522], [4.227, 4.459, 19.071], [1.651, 6.372, 24.559], [7.097, 4.477, 19.286], [6.904, 6.388, 24.573], [1.654, 2.874, 24.558], [5.789, 10.451, 20.649], [4.509, 4.632, 22.557], [0.507, 8.126, 24.136], [4.505, 1.13, 22.56], [0.506, 4.625, 24.135], [2.563, 0.036, 17.659], [1.894, 4.78, 17.791], [4.462, 2.884, 24.514], [5.859, 6.552, 20.435], [7.439, 1.1, 20.123], [5.778, 9.966, 17.395], [6.632, 0.331, 15.711], [4.125, 1.194, 20.392], [2.898, 6.282, 20.866], [9.162, 4.562, 20.168], [9.752, 1.139, 22.548], [3.162, 3.014, 20.944], [9.756, 8.134, 22.552], [4.509, 8.125, 22.563], [9.709, 9.889, 24.506], [5.755, 4.635, 24.147], [8.342, 6.388, 23.04], [0.596, 9.594, 20.627], [7.227, 8.137, 22.755], [6.905, 2.886, 24.567], [6.901, 9.886, 24.564], [6.962, 1.04, 18.226], [2.304, 4.593, 19.868], [0.538, 3.527, 20.138], [1.978, 1.125, 22.744], [9.71, 6.383, 24.514], [8.386, 2.825, 20.951], [8.34, 2.889, 23.036], [3.095, 9.876, 23.042], [0.611, 6.903, 19.828], [9.507, 8.217, 20.385], [1.402, 1.103, 16.554], [9.753, 4.637, 22.551], [1.982, 8.124, 22.751], [7.226, 4.642, 22.756], [1.978, 4.624, 22.746], [9.438, 4.924, 18.245], [9.712, 2.885, 24.508], [5.758, 8.132, 24.15], [3.094, 2.877, 23.037], [4.789, 10.14, 14.005], [3.189, 3.638, 15.72], [7.741, 2.806, 16.106], [8.4, 9.898, 20.93], [3.874, 7.671, 14.187], [0.242, 7.057, 17.239], [10.02, 2.644, 17.272], [7.348, 7.326, 11.74], [7.929, 1.482, 13.763], [2.075, 1.098, 19.457], [9.04, 7.836, 15.826], [0.773, 0.257, 14.42], [7.09, 6.689, 18.139], [9.378, 0.88, 15.824], [3.968, 9.985, 16.318], [10.19, 4.728, 13.131], [5.944, 5.358, 16.304], [1.752, 2.324, 13.868], [5.634, 3.145, 17.278], [1.573, 8.882, 18.181]]}, "structure_after_r2SCAN": {"cell_angstrom": [10.5, 10.5, 30.0], "elements": "Si O O O O Si O Si O O O O O O O O Si O O O O Si Si O Si Si Si Si O O O O O O O O O Si O O O Si Si O O O Si O Si Si Si Si O O Si O O O O O O O Si Si O O Si Si O Si O O Hf O O O Hf O O Hf O Hf Hf Hf O O O Hf Hf Hf O O O O O O O O O O O Hf O Hf Hf O O O Hf Hf O Hf O Hf O O O O O Hf Hf O O O O O Hf O O O O Hf Hf O Hf O O O O O O O Hf Hf La O O O O Ac La La O O O La La O O La O O Ac O", "tags": "11111001100110100000000001110111011111111100100110011011011010110000000121211111112121121212121212212222112111111121222221222111221221112222122211111111111111111111", "positions_angstrom": [[2.257, 7.456, 14.152], [8.109, 5.121, 11.719], [6.968, 7.999, 13.924], [2.542, 8.209, 10.903], [4.014, 10.416, 10.659], [8.188, 0.898, 7.076], [1.486, 5.811, 5.427], [2.597, 9.806, 11.223], [1.786, 6.568, 12.75], [5.612, 6.841, 7.423], [10.018, 4.666, 8.686], [2.413, 6.35, 15.386], [8.942, 9.717, 13.589], [2.063, 1.444, 8.047], [8.68, 8.86, 10.666], [3.98, 1.221, 6.098], [5.26, 0.381, 6.669], [0.76, 6.857, 7.742], [5.217, 0.581, 8.269], [10.128, 4.132, 6.18], [8.543, 2.496, 7.402], [6.962, 6.324, 8.222], [1.515, 7.2, 6.336], [6.756, 0.891, 6.264], [4.861, 9.972, 9.378], [2.411, 6.639, 11.188], [9.37, 2.224, 10.656], [7.854, 1.609, 15.25], [9.312, 0.175, 6.102], [3.846, 5.897, 11.123], [10.204, 3.182, 11.622], [5.573, 5.946, 13.074], [3.102, 7.544, 6.55], [8.904, 0.88, 11.443], [5.708, 3.947, 11.363], [2.52, 10.179, 12.761], [6.256, 9.328, 9.906], [1.962, 4.899, 16.012], [1.462, 10.497, 10.326], [10.282, 1.694, 9.396], [6.696, 5.498, 9.612], [4.692, 4.945, 12.175], [1.259, 4.335, 6.14], [4.125, 8.691, 8.684], [1.442, 5.859, 10.098], [7.865, 5.227, 7.356], [2.407, 1.551, 6.416], [1.164, 8.498, 14.669], [8.594, 8.188, 14.212], [0.943, 5.465, 8.563], [9.067, 4.085, 7.435], [7.812, 9.178, 9.387], [5.775, 8.474, 16.228], [0.387, 9.993, 7.966], [8.025, 0.324, 12.686], [0.5, 4.589, 15.378], [1.448, 0.438, 5.721], [7.98, 3.015, 10.131], [4.489, 2.107, 14.348], [7.754, 7.709, 8.655], [3.562, 4.174, 13.012], [8.077, 10.421, 8.421], [7.166, 4.298, 10.709], [3.214, 3.035, 14.14], [0.643, 8.482, 5.783], [5.111, 9.277, 6.344], [0.287, 9.986, 6.343], [4.492, 8.036, 7.228], [2.027, 2.975, 5.683], [0.948, 0.635, 8.967], [1.867, 4.512, 7.643], [9.212, 7.097, 13.175], [8.289, 10.331, 22.839], [9.502, 1.66, 19.031], [4.408, 10.324, 24.325], [5.712, 2.891, 20.093], [0.352, 1.589, 20.372], [6.454, 9.148, 18.707], [3.857, 8.71, 18.898], [2.098, 8.658, 19.9], [4.339, 1.248, 18.183], [5.218, 8.887, 20.287], [0.454, 1.57, 23.936], [5.456, 7.057, 14.886], [7.174, 1.582, 22.555], [6.594, 10.202, 12.427], [9.006, 8.422, 18.341], [5.706, 1.577, 23.949], [5.456, 5.006, 20.347], [3.046, 6.815, 22.844], [3.28, 10.215, 20.806], [1.599, 10.317, 24.363], [8.564, 6.837, 20.698], [4.408, 6.819, 24.326], [4.156, 4.903, 18.879], [1.601, 6.814, 24.363], [7.06, 4.923, 19.127], [6.854, 6.831, 24.377], [1.604, 3.316, 24.362], [5.749, 10.867, 20.461], [4.458, 5.074, 22.361], [0.457, 8.568, 23.94], [4.455, 1.572, 22.364], [0.456, 5.067, 23.939], [2.511, 0.433, 17.512], [1.79, 5.066, 17.622], [4.412, 3.326, 24.318], [5.812, 6.967, 20.289], [7.388, 1.512, 19.93], [5.695, 10.298, 17.247], [6.594, 0.609, 15.575], [4.082, 1.617, 20.194], [2.878, 6.713, 20.683], [9.101, 4.99, 19.978], [9.701, 1.582, 22.352], [3.129, 3.45, 20.757], [9.706, 8.576, 22.356], [4.459, 8.567, 22.367], [9.659, 10.331, 24.31], [5.705, 5.077, 23.951], [8.292, 6.83, 22.844], [0.564, 10.028, 20.451], [7.177, 8.579, 22.559], [6.854, 3.328, 24.371], [6.851, 10.328, 24.368], [6.919, 1.39, 18.046], [2.249, 5.013, 19.696], [0.488, 3.923, 19.991], [1.928, 1.567, 22.548], [9.66, 6.825, 24.318], [8.333, 3.251, 20.762], [8.29, 3.331, 22.84], [3.044, 10.318, 22.846], [0.597, 7.302, 19.659], [9.481, 8.653, 20.184], [1.315, 1.434, 16.401], [9.703, 5.079, 22.355], [1.932, 8.566, 22.554], [7.176, 5.084, 22.56], [1.928, 5.067, 22.549], [9.403, 5.323, 18.062], [9.662, 3.327, 24.312], [5.707, 8.574, 23.953], [3.044, 3.319, 22.841], [4.772, 10.406, 13.891], [3.142, 3.851, 15.626], [7.732, 3.095, 15.899], [8.353, 10.317, 20.742], [3.792, 7.948, 13.99], [0.251, 7.379, 17.078], [9.965, 2.97, 17.084], [7.272, 7.363, 11.667], [7.923, 1.68, 13.613], [2.031, 1.537, 19.28], [8.829, 7.859, 15.736], [0.712, 0.441, 14.316], [7.137, 7.074, 17.896], [9.324, 1.12, 15.708], [3.865, 10.328, 16.153], [10.154, 4.892, 13.001], [5.917, 5.696, 16.184], [1.795, 2.413, 13.777], [5.592, 3.466, 17.124], [1.52, 9.284, 18.017]]}, "run_times": ["melt and quench of 2 cells with the learned potential PET-MAD, 64 runs (164 atoms): 1,995 to 6,386 s each on 4 vCPUs (AMD EPYC, Intel Xeon).", "r²SCAN relaxation, 128 runs (164 atoms): 280 to 3,078 s each on 16 vCPUs (AMD EPYC, Intel Xeon).", "HSE06 single point, 4 runs (164 atoms): 790 to 1,304 s each on 16 vCPUs (AMD EPYC, Intel Xeon)."]}